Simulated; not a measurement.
{"formula": "Er2V2O7", "space_group": "Fd-3m", "property": "relaxed structure and formation energy", "method": {"name": "r²SCAN+U (U = 1 eV on V)", "program": "our DFT code", "known_error": "On oxides and halides with a U in our tests, it missed measured formation enthalpies by 0.03 eV per atom and volumes by 1% on average. Its competing phases and elements may have used any of our builds. Put on one zero, their energies agreed within 0.13 meV per atom in nine of ten, but about one magnetic run in fifty ended in another state."}, "notes": ["The hull is built from a list of measured and predicted phases of these elements, in the same method. Most of those were relaxed by a learned potential and then loosely by DFT, which in a few left the potential's cell as it was.", "The energies of the metals with a U, and of O₂, F₂ and Cl₂, each have a shift that is fitted to measured formation enthalpies.", "A label such as O1 counts that element's sites, in the structure's order.", "The formation energy is relative to hcp Er (taken without spin, though weak 5d moments would lower that metal by about 20 meV per atom in r²SCAN with 4f frozen), V's fitted energy and O₂'s fitted energy.", "Er is calculated as trivalent, with its 4f electrons held in the core, so their moment and levels are left out. Its PAW file is pslibrary's, regenerated with an added f projector that was set by agreement with VASP.", "Holding 4f in the core leaves false steps in formation energy from one lanthanide to the next. In our tests against measurement, and relative to La₂O₃, the sesquioxides in plain r²SCAN are bound too weakly by 0.4 eV for each Pr, 0.25 for Nd and 0.1 for Sm, and too strongly by up to 0.1 for Tb to Er and 0.2 for Tm. Gd's and Lu's, with 4f in the valence, are 0.15 and 0.2 too weak on that scale. The steps are smaller in alloys. The energy above the hull mostly cancels these steps. A frozen 4f shell overstates the lanthanides' contraction. In our r²SCAN tests against measured cells, insulators' volumes were typically 2% too large with Pr or Nd and 1 to 2% too small with Dy to Tm, against 0.5% too large with Y, La or Lu.", "In our tests on six oxides and oxyhalides of Ti or V with one d electron, the gap in r²SCAN with a U was 0.1 to 0.7 eV too narrow in three, but about 0.8 too wide in the three whose measured gaps are only 0.1 to 0.2 eV.", "r²SCAN+U can choose the wrong magnetic order, or give one to a crystal that really has none.", "A U can give moments to a compound with one d electron that really has none, as it does the metal SrVO₃, and VO₂, whose ions really pair."], "caution": "Some of these results are doubtful; see the notes after them.", "structure": {"origin_choice": 2, "cell": {"a": 9.935}, "sites": [["Er", "16c", 0, 0, 0], ["V", "16d", 0.5, 0.5, 0.5], ["O", "8a", 0.125, 0.125, 0.125], ["O", "48f", 0.4184, 0.125, 0.125]], "relaxed_in": "r²SCAN+U (U = 1 eV on V)", "before_relaxation": {"source": "a calculated one from the Materials Project", "space_group": "Fd-3m", "origin_choice": 2, "cell": {"a": 9.94}, "sites": [["Er", "16c", 0, 0, 0], ["V", "16d", 0.5, 0.5, 0.5], ["O", "8a", 0.125, 0.125, 0.125], ["O", "48f", 0.4182, 0.125, 0.125]]}}, "values": {"formation_energy_eV_per_atom": -3.251, "energy_above_hull_meV_per_atom": 37, "band_gap_eV": 0.53, "gap_is_direct": false, "least_direct_gap_eV": 0.79, "density_g_per_cm3": 7.43, "volume_Å3_per_atom": 11.14, "magnetic_order_without_4f_moments": "ferromagnetic", "kind_of_order_is_decided_in_this_method": true, "net_moment_without_4f_moments_μB_per_formula_unit": 2.0, "dimensions_of_bonding": 3, "is_polar": false, "nearest_neighbours_Å": {"V–O": 1.93, "Er–O": 2.15}, "neighbours": {"Er": "8 O (2 at 2.15 and 6 at 2.43 Å, the nearest two 180° apart)", "V": "6 O at 1.93 Å [VO₆ octahedron, angles 83 to 97°]", "O1": "4 Er at 2.15 Å", "O2": "2 V at 1.93 Å (130° apart) and 2 Er at 2.43 Å"}, "shortest_distances_of_other_pairs_Å": {"Er–Er": 3.51, "Er–V": 3.51, "V–V": 3.51}, "lowest_mixture_of_other_formulas": [{"formula": "ErVO4", "space_group": "I4_1/amd", "share_of_atoms": 0.545, "formation_energy_eV_per_atom": -3.251, "structure_is_from": "the Materials Project"}, {"formula": "ErVO3", "space_group": "Pnma", "share_of_atoms": 0.455, "formation_energy_eV_per_atom": -3.334, "structure_is_from": "the Materials Project"}], "energy_above_that_mixture_meV_per_atom": 37}, "notes_on_the_results": {"notes": ["A learned potential took the relaxation's first steps, and DFT finished it. Its relaxation looked for no distortion of lower symmetry, except any that an order of spins or orbitals brings. A separate calculation of its harmonic phonons, in the same method, gave an imaginary mode. That may mean that the crystal would distort at 0 K, but in a metal or a magnet it can also be only an error of that calculation. These values are for the structure as given.", "Through its 8 O, Er shares edges with 6 Er and 6 V. Through its 6 O, V shares edges with 6 Er, and corners with 6 V (V–O–V 130°).", "Learned potentials relaxed some other structures of this formula and put them higher, and DFT didn't calculate them, so one may still be lower. The nearest is in space group C2/m, and is estimated to lie about 40 meV per atom higher.", "The relaxed crystal is itself among the listed phases, one from the Materials Project, and the Materials Project or the COD lists a sample in its space group.", "Occupations of the d shells' natural orbitals, out of 1 for each spin, with U = 1 eV on V: V, majority 0.98, 0.36 × 2, 0.19 × 2 and minority 0.31 × 2, 0.15 × 2, 0.10.", "The electrons with a U may settle in several states, and this is the lowest that a search found in this cell.", "The band gap is indirect, from W to Γ. Both edges of the gap belong to the majority spin. The least direct gap within one spin lies at Γ."]}, "run_times": {"relaxation_and_ground_state": ["The learned potential PET-OMat, first guess at the structure, which DFT may not use (22 atoms): 6 s on 4 vCPUs (AMD EPYC).", "Our DFT code, r²SCAN+U single point, 8 runs (22 atoms): from 11 s (3×3×3 k-mesh, spin-polarised, light settings) to 27 s (4×4×4 k-mesh, spin-polarised) on 4 vCPUs (AMD EPYC), summing to 2.5 min.", "Our DFT code, r²SCAN+U single point, 5 runs (44 atoms, spin-polarised): from 17 s (32 k-points, light settings) to 48 s (108 k-points) on 16 vCPUs (AMD EPYC), summing to 2.6 min.", "Our DFT code, r²SCAN+U search for the lowest filling of the orbitals, 2 runs (22 atoms, 2×2×2 k-mesh, spin-polarised, light settings): 7 to 30 s each on 4 vCPUs (AMD EPYC).", "Our DFT code, r²SCAN+U relaxation (22 atoms, 4×4×4 k-mesh, spin-polarised, 5 steps): 9 s on 16 vCPUs (AMD EPYC).", "Our DFT code, r²SCAN+U single point with band energies, 2 runs (22 atoms, 6×6×6 k-mesh, spin-polarised): 11 s (bands at 30 k-points) and 15 s (bands at 12 k-points) on 16 vCPUs (AMD EPYC).", "Together these used 63 vCPU-minutes."]}}